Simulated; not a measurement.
{"formula": "Na2Nb2Se3S", "space_group": "P3m1", "property": "spin–orbit splittings at the band edges", "method": {"name": "r²SCAN with spin–orbit coupling", "program": "dft", "known_error": "In our tests on 11 semiconductors with no atom heavier than tellurium, r²SCAN's split-off energies were typically 5% under the measured ones (in Carrier and Wei, arXiv:cond-mat/0403409), while its gaps are usually too narrow, and its spin splittings have had only one test against measurement (Sakano et al., arXiv:1205.3005)."}, "notes": ["The bands, and so the gap, were made self-consistent with spin–orbit coupling, with no atom moved.", "Coordinates of k are in the reciprocal axes of the conventional cell."], "structure": {"cell": {"a": 3.526, "c": 14.685}, "sites": [["Na", "1a", 0, 0, 0], ["Na", "1a", 0, 0, 0.4915], ["Nb", "1a", 0, 0, 0.2357], ["Nb", "1a", 0, 0, 0.7448], ["Se", "1b", "1/3", "2/3", 0.6323], ["Se", "1b", "1/3", "2/3", 0.8572], ["Se", "1c", "2/3", "1/3", 0.3488], ["S", "1c", "2/3", "1/3", 0.1326]], "relaxed_in": "r²SCAN", "starting_structure": "a calculated one from the Open Quantum Materials Database"}, "values": {"r²SCAN_gap_without_the_coupling_eV": 0.71, "r²SCAN_gap_with_the_coupling_eV": 0.7, "valence_top_at": "Γ", "conduction_bottom_at": "near k = (0.16, 0.16, 0)", "valence_spin_splitting_meV": 0, "valence_spin_splitting_coefficient_α_eV_Å": "under 0.05", "conduction_spin_splitting_meV": 8}, "ground_state": {"method": "r²SCAN", "program": "dft", "energy_above_hull_meV_per_atom": 7, "magnetic_order": "none"}, "notes_on_the_results": {"notes": ["Without the coupling, neither edge is a threefold level that lies clear of the other bands, so no split-off energy is given.", "Spins at the valence edge: the band's two branches lie within 1 meV of each other. Near Γ they have no splitting that is linear in k, or one with a coefficient under 0.05 eV Å. The fit gives about 0.022, which is too small to be resolved here.", "Spins at the conduction edge: the band's two branches lie 7.7 meV apart. The edge is a valley away from the k-points at which time reversal makes them meet, so it has no linear coefficient.", "The remaining notes are on the crystal's structure and ground state.", "At its size, the gap in r²SCAN is typically 20 to 40% too narrow, by our tests, and can be under half the real one."]}, "run_times": {"this_property": ["r²SCAN+SOC single point with band energies (8 atoms, 144 k-points, with a search for the band edges over many further k-points): 33 s on 16 vCPUs (Intel Xeon)."]}}